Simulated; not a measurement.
{"title": "On fluorinated α-Al₂O₃(0001), with 15.3 F per nm², one Al atom takes 1 dmae in exchange for the surface's halide", "sort": "ligand exchange", "process": "A model of a step in thermal atomic layer etching. Materials and reagents are varied systematically, so this pair needn't be a known or workable etch.", "surface": "fluorinated α-Al₂O₃(0001), with 15.3 F per nm². The reacting atom is one of the top Al atoms, chosen for its bonds to F. It starts with 3 O and 3 F as neighbours, of which no F is terminal.", "notation": "Each energy is that of its equation's right side less the left, so it's negative where energy is released. What isn't in square brackets is a gas. dmae is 2-dimethylaminoethoxide.", "series": [{"series": "On fluorides and fluorinated surfaces, a metal atom takes 1 dmae in exchange for the surface's halide", "what_changes": "the surface", "here": "fluorinated α-Al₂O₃(0001), with 15.3 F per nm²"}, {"series": "On fluorinated α-Al₂O₃(0001), with 15.3 F per nm², one Al atom takes 1 of an anionic ligand in exchange for the surface's halide", "what_changes": "the ligand", "here": "dmae"}, {"series": "On fluorinated α-Al₂O₃(0001), with 15.3 F per nm², one Al atom takes one dmae after another", "what_changes": "their number", "here": 1}], "method": {"slab": "The slab was cut from the bulk crystal, with 4 Al–O₃–Al layers, of which the lowest is held. Each outer Al and its three O were replaced by three F. Its back has the same ending, which is held too. For this record DFT relaxed all but the 28 held atoms of the slab's 126 (Al₄₂O₄₂F₄₂), in a periodic cell of 12.58 by 12.58 Å at 120° (1.37 nm²) that is 25 Å high.", "dft": "Plane-wave PAW DFT in our DFT code, with a cutoff of 570 eV (around which the plane waves fade out), the Γ point alone, Gaussian smearing of 0.02 eV and a dipole correction. Each gas is one molecule in a box, at the same cutoff. Structures were converged on r²SCAN+rVV10's own forces, to 0.03 eV/Å unless a doubt says otherwise, by our optimiser, in which a learned potential only chooses the next point. Each energy is then a single point with a search for lower electronic states, magnetic ones included. The values in HSE06-D3(BJ), rev-vdW-DF2, RPBE and ωB97M-V are such single points on r²SCAN+rVV10's structures, and not those methods' own minima or saddles. RPBE has no dispersion term, so can put a state that dispersion binds, as it does a large adsorbed molecule, far too high.", "search": "Each changed surface was searched with the potential PET-MAD-S 1.6, learned from r²SCAN without spin, with D3(BJ) added, in 144 to 480 relaxations from random starts, short hot dynamics, ligands placed anew and hops of anions. Only forms in which every ligand is whole and bonded to the reacting atom, and no other metal atom has moved by over 1.6 Å, were counted. Those counts include a deeper search, from new starts and with more moves of anions, for the surface without its Al atom and 3 F. The vacancy was also searched without the limit on moves, which gained 0.1 eV at most. Molecules' shapes and spins were searched with the learned potential OrbMol-v2. DFT relaxed the lowest one or few of each, and its own lowest is given. A lower form may exist."}, "known_errors": ["This sort missed our check against the temperatures at which chlorosilanes and TiCl₄ begin to etch fluoride powders, which tests only an order. Over 17 cases, the energy of an atom's whole removal from one flat face in r²SCAN+rVV10 put 28 of 38 like pairs (74%) in the measured order, where the mark was 75% and chance gives 50%. Those cases rest on seven slabs, and no other ligand or sort of surface was tested.", "A search with twice the effort and another seed led DFT to a form of one of the changed surfaces over 0.1 eV lower in 11 of 46 repeated cases (by up to 1.33 eV). Those repeats were made without any deeper search. On halides, slabs with 1.5 to 2.1 times the atoms changed 12 cases' energies by 0.076 eV on average (2.1% of their mean size), and by at most 0.22. VASP, on the same structures and where it found the same total moments, changed 26 cases' energies by 0.035 eV on average (1.3% of their mean size), and by at most 0.18. A finer k-mesh changed 24 cases' energies by 0.007 eV on average (0.2% of their mean size), and by at most 0.08.", "With two or more ligands on the atom, one search alone can miss a far lower form. ", "Molecules and crystals passed our check of the changes between like cases, against measured or tabulated enthalpies, which include the vibrations that these energies lack. r²SCAN+rVV10's mean errors, with their shares of the enthalpies' mean size, were 0.17 eV (5%) for 19 sublimations of halides, 0.10 eV (9%) for 13 gaseous dimers and adducts, 0.31 eV (33%) for 9 gas reactions that each exchange two to four F for Cl (half of it from InF₃ alone) and 0.33 eV (35%) for 4 reactions that form gaseous acetylacetonates. In the first two groups its values mostly lie above the enthalpies. On r²SCAN+rVV10's structures the four shares were 4, 8, 50 and 52% in HSE06-D3(BJ); 11, 10, 39 and 46% in rev-vdW-DF2; 43, 42, 41 and 53% in RPBE; 4, 5, 35 and 24% in ωB97M-V.", "Energies are electronic ones, extrapolated to no smearing, with no zero-point, thermal or entropy terms and no spin–orbit coupling. They hold for this slab and coverage, and the slab's size wasn't varied for this case.", "These are differences between minima. No barrier was calculated, nor any decomposition of the ligands, and each gas is the one written molecule, though some would condense or form larger ones."], "doubts": ["Its metal atoms are sixfold, under a closed layer of bridging F, so it's probably far less reactive than a rough fluorinated surface."], "values": [{"quantity": "energy to take up the last ligand from its acid", "definition": "[the starting surface] + Hdmae → [the surface with 1 dmae on its Al atom and 1 F fewer] + HF", "eV": {"r²SCAN+rVV10": 0.09, "HSE06-D3(BJ)": -0.03, "rev-vdW-DF2": 0.09, "RPBE": 0.9, "ωB97M-V": -0.05}, "agreement": "The 4 methods with dispersion disagree on the sign, and span 0.14 eV. RPBE, without dispersion, has the same sign as r²SCAN+rVV10."}, {"quantity": "energy for the atom to leave with its ligands", "definition": "[the surface with 1 dmae on its Al atom and 1 F fewer] → [the surface without its Al atom and 3 F] + AlF₂(dmae)", "eV": {"r²SCAN+rVV10": 3.85, "HSE06-D3(BJ)": 3.75, "rev-vdW-DF2": 3.13, "RPBE": 1.03, "ωB97M-V": 3.83}, "agreement": "The 4 methods with dispersion agree on the sign, and span 0.72 eV, or 19% of r²SCAN+rVV10's value. RPBE, without dispersion, has the same sign as r²SCAN+rVV10."}, {"quantity": "energy for the atom to leave as its plain halide", "definition": "[the starting surface] → [the surface without its Al atom and 3 F] + AlF₃", "eV": {"r²SCAN+rVV10": 4.86, "HSE06-D3(BJ)": 4.6, "rev-vdW-DF2": 4.01, "RPBE": 2.45, "ωB97M-V": 4.67}, "agreement": "The 4 methods with dispersion agree on the sign, and span 0.85 eV, or 17% of r²SCAN+rVV10's value. RPBE, without dispersion, has the same sign as r²SCAN+rVV10."}, {"quantity": "energy of the whole removal from this site", "definition": "[the starting surface] + Hdmae → [the surface without its Al atom and 3 F] + AlF₂(dmae) + HF", "eV": {"r²SCAN+rVV10": 3.95, "HSE06-D3(BJ)": 3.72, "rev-vdW-DF2": 3.23, "RPBE": 1.93, "ωB97M-V": 3.77}, "agreement": "The 4 methods with dispersion agree on the sign, and span 0.72 eV, or 18% of r²SCAN+rVV10's value. RPBE, without dispersion, has the same sign as r²SCAN+rVV10."}], "states": {"about": "All of these are r²SCAN+rVV10's, unless a key names another method. An atom's number is its place in the cell, and a bonded neighbour is any atom within about 1.3 times the sum of the covalent radii. A slab's gap and edges are those of the whole thin slab at its k-points, surface states and underside included, so they aren't the material's own. Where a molecule has no bound empty level, its LUMO is a state of its box. The dipole is the whole cell's, and is positive where its positive end is on top. Numbers differ from state to state. Positions are those of the reacting atom, its ligands and their bonded neighbours, or of the atoms around a vacancy, with the vacuum along +z.", "each": [{"state": "the starting surface", "formula": "Al₄₂O₄₂F₄₂", "bonded_neighbours_Å": {"Al104": "F113 1.76, F116 1.76, F120 1.76, O79 1.92, O74 1.92, O73 1.92"}, "bonds_that_tie_it_to_the_surface_Å": {"Al104": [1.76, 1.76, 1.76, 1.92, 1.92, 1.92]}, "bader_charges_e": {"Al104": 2.62}, "gap_eV": {"r²SCAN+rVV10": 7.71, "HSE06-D3(BJ)": 8.7}, "band_edges_from_the_vacuum_eV": {"r²SCAN+rVV10": {"highest_filled": -9.32, "lowest_empty": -1.61}, "HSE06-D3(BJ)": {"highest_filled": -10.19, "lowest_empty": -1.5}}, "dipole_e_Å": -0.04, "positions_Å": "O73 1.11 0.96 10.24; O74 0.28 -1.44 10.24; O79 -1.39 0.48 10.24; Al104 0.00 0.00 11.48; F113 1.52 -0.31 12.31; F116 -1.03 -1.15 12.31; F120 -0.49 1.47 12.31"}, {"state": "the surface with 1 dmae on its Al atom and 1 F fewer", "formula": "Al₄₂C₄H₁₀NO₄₃F₄₁", "other_starts_relaxed_by_dft_lie_higher_by_eV": [0.09, 0.18], "bonded_neighbours_Å": {"Al104": "F119 1.76, F113 1.77, O126 1.78, O74 1.95, O73 1.96, O79 1.97"}, "bonds_that_tie_it_to_the_surface_Å": {"Al104": [1.76, 1.77, 1.95, 1.96, 1.97]}, "ligands'_bonds_to_metal_atoms_Å": ["dmae: O126–Al96 1.86, O126–Al104 1.78"], "rise_from_its_starting_place_Å": 0.07, "bader_charges_e": {"Al104": 2.62, "O126": -1.46, "N129": -1.04, "sum over the ligands": -0.81}, "gap_eV": {"r²SCAN+rVV10": 4.35, "HSE06-D3(BJ)": 5.18}, "band_edges_from_the_vacuum_eV": {"r²SCAN+rVV10": {"highest_filled": -5.36, "lowest_empty": -1.01}, "HSE06-D3(BJ)": {"highest_filled": -6.07, "lowest_empty": -0.89}}, "dipole_e_Å": 0.43, "positions_Å": "O73 1.11 0.96 10.25; O74 0.27 -1.44 10.27; O79 -1.39 0.49 10.24; Al96 -0.90 -2.58 11.21; Al104 0.01 0.01 11.55; F113 1.59 -0.35 12.26; F119 -0.47 1.54 12.27; O126 -1.03 -1.16 12.41; C127 -1.46 -1.16 13.79; C128 -0.30 -1.01 14.75; N129 0.35 0.28 14.66; C130 -0.44 1.34 15.25; C131 1.68 0.25 15.23; H132 -1.96 -2.10 13.98; H133 -2.18 -0.35 13.90; H134 0.44 -1.78 14.52; H135 -0.68 -1.22 15.77; H136 0.06 2.30 15.09; H137 -0.58 1.20 16.34; H138 -1.42 1.41 14.78; H139 1.67 0.05 16.32; H140 2.28 -0.51 14.74; H141 2.17 1.22 15.08"}, {"state": "Hdmae", "formula": "C₄H₁₁NO", "bonded_neighbours_Å": {"H1": "O2 0.97"}, "bader_charges_e": {"H1": 0.57, "O2": -1.14, "N5": -1.05}}, {"state": "HF", "formula": "HF", "bonded_neighbours_Å": {"H1": "F2 0.92"}, "bader_charges_e": {"H1": 0.72, "F2": -0.72}}, {"state": "the surface without its Al atom and 3 F", "formula": "Al₄₁O₄₂F₃₉", "bonded_neighbours_Å": {"O74": "Al96 1.75, Al70 1.79, Al62 1.88", "O79": "Al92 1.75, Al69 1.79, Al62 1.88", "O73": "Al95 1.75, Al67 1.79, Al62 1.88", "Al96": "O74 1.75, O78 1.82, O83 1.86, F112 1.85, F118 1.86", "Al92": "O79 1.75, O76 1.82, O82 1.86, F106 1.85, F116 1.86", "Al95": "O73 1.75, O81 1.82, O88 1.86, F115 1.85, F111 1.86", "F116": "Al103 1.78, Al92 1.86", "F111": "Al99 1.78, Al95 1.86"}, "gap_eV": {"r²SCAN+rVV10": 6.72, "HSE06-D3(BJ)": 7.78}, "dipole_e_Å": 0.28, "positions_Å": "O73 7.45 11.89 10.23; O74 6.58 9.39 10.23; O79 4.84 11.39 10.23; Al92 4.46 12.93 10.98; Al95 8.96 11.46 10.98; Al96 5.44 8.29 10.98; F111 8.82 12.80 12.26; F116 3.37 12.13 12.26"}, {"state": "AlF₂(dmae)", "formula": "AlC₄H₁₀NOF₂", "bonded_neighbours_Å": {"Al1": "F3 1.66, F2 1.66, O4 1.73, N7 2.00"}, "bader_charges_e": {"Al1": 2.58, "F2": -0.89, "F3": -0.89, "O4": -1.37, "N7": -1.21}, "homo_lumo_gap_eV": {"r²SCAN+rVV10": 6.07, "HSE06-D3(BJ)": 6.6}, "positions_Å": "Al1 9.17 7.06 7.27; F2 10.31 7.23 6.08; F3 9.66 6.17 8.58; O4 7.51 6.97 6.80; C5 6.80 8.18 6.91; C6 7.79 9.34 7.03; N7 8.90 8.93 7.94; C8 10.07 9.82 7.79; C9 8.46 8.91 9.35; H10 6.13 8.15 7.79; H11 6.17 8.35 6.04; H12 7.33 10.27 7.40; H13 8.24 9.54 6.06; H14 10.87 9.47 8.44; H15 10.42 9.78 6.76; H16 9.81 10.84 8.06; H17 9.28 8.54 9.97; H18 8.17 9.91 9.66; H19 7.62 8.23 9.46"}, {"state": "AlF₃", "formula": "AlF₃", "bonded_neighbours_Å": {"Al1": "F4 1.63, F3 1.63, F2 1.63"}, "bader_charges_e": {"Al1": 2.6, "F4": -0.87}}]}, "run_times": ["r²SCAN+rVV10 relaxation in our DFT code, with the learned potential PET-MAD choosing the steps, 6 runs (122 to 141 atoms): 31 to 131 s each on 16 vCPUs (AMD EPYC, Intel Xeon).", "r²SCAN+rVV10 single point in our DFT code, with a search for lower electronic states, 6 runs (122 to 141 atoms): 44 to 267 s each on 16 vCPUs (AMD EPYC, Intel Xeon, Intel Xeon 6975P-C).", "search for low forms with the learned potential PET-MAD and D3(BJ), 5 runs (122 to 141 atoms): 1,136 to 4,270 s each on 16 vCPUs (AMD EPYC, Intel Xeon).", "search for low forms with the learned potential PET-MAD and D3(BJ) (126 atoms): 1,660 s on 32 vCPUs (Intel Xeon).", "rev-vdW-DF2 single point in our DFT code, with a search for lower electronic states, 4 runs (122 to 141 atoms): 33 to 155 s each on 16 vCPUs (AMD EPYC, Intel Xeon).", "RPBE single point in our DFT code, with a search for lower electronic states, 4 runs (122 to 141 atoms): 27 to 78 s each on 16 vCPUs (AMD EPYC, Intel Xeon).", "HSE06-D3(BJ) single point in our DFT code, with a search for lower electronic states, 3 runs (122 to 126 atoms): 11 to 13 s each on one H200.", "ωB97M-V single point in our DFT code, with a search for lower electronic states, 3 runs (122 to 126 atoms): 25 to 26 s each on one H200.", "HSE06-D3(BJ) single point in our DFT code, with a search for lower electronic states (141 atoms): 16 s on one H100.", "ωB97M-V single point in our DFT code, with a search for lower electronic states (141 atoms): 34 s on one H100.", "search for a molecule's low forms with the learned potential OrbMol-v2, 4 runs (2 to 19 atoms): 16 to 59 s each on 8 vCPUs (AMD EPYC).", "r²SCAN+rVV10 relaxation of a molecule in our DFT code, with the learned potential OrbMol-v2 choosing the steps, 4 runs (2 to 19 atoms): 12 to 85 s each on 16 vCPUs (AMD EPYC, Intel Xeon).", "r²SCAN+rVV10 single point of a molecule in our DFT code, with a search for lower electronic states, 4 runs (2 to 19 atoms): 29 to 72 s each on 8 vCPUs (AMD EPYC).", "rev-vdW-DF2 single point of a molecule in our DFT code, with a search for lower electronic states, 4 runs (2 to 19 atoms): 18 to 35 s each on 8 vCPUs (AMD EPYC).", "RPBE single point of a molecule in our DFT code, with a search for lower electronic states, 4 runs (2 to 19 atoms): 9 to 19 s each on 8 vCPUs (AMD EPYC).", "HSE06-D3(BJ) single point of a molecule in our DFT code, with a search for lower electronic states (17 atoms): 17 s on one H200.", "ωB97M-V single point of a molecule in our DFT code, with a search for lower electronic states (17 atoms): 19 s on one H200.", "HSE06-D3(BJ) single point of a molecule in our DFT code, with a search for lower electronic states, 2 runs (2 to 4 atoms): 19 to 20 s each on 8 vCPUs (AMD EPYC).", "ωB97M-V single point of a molecule in our DFT code, with a search for lower electronic states, 2 runs (2 to 4 atoms): 63 to 66 s each on 8 vCPUs (AMD EPYC).", "HSE06-D3(BJ) single point of a molecule in our DFT code, with a search for lower electronic states (19 atoms): 14 s on one H100.", "ωB97M-V single point of a molecule in our DFT code, with a search for lower electronic states (19 atoms): 20 s on one H100."]}